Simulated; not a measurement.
{"formula": "RbY(TeO3)2", "space_group": "Pnma", "property": "spin–orbit splittings at the band edges", "method": {"name": "r²SCAN with spin–orbit coupling", "program": "dft", "known_error": "In our tests on 11 semiconductors with no atom heavier than tellurium, r²SCAN's split-off energies were typically 5% under the measured ones (in Carrier and Wei, arXiv:cond-mat/0403409), while its gaps are usually too narrow, and its spin splittings have had only one test against measurement (Sakano et al., arXiv:1205.3005)."}, "notes": ["The bands, and so the gap, were made self-consistent with spin–orbit coupling, with no atom moved.", "The crystal has an inversion, which with time reversal keeps every level twofold, so no band's spins are split.", "The remaining notes are on the crystal's structure and ground state.", "The gap in r²SCAN is typically 20 to 30% too narrow, by our tests."], "structure": {"cell": {"a": 13.821, "b": 6.062, "c": 8.679}, "sites": [["Rb", "4c", 0.1338, 0.25, 0.0045], ["Y", "4c", 0.4073, 0.25, 0.7875], ["Te", "4c", 0.1954, 0.25, 0.506], ["Te", "4c", 0.4232, 0.25, 0.2165], ["O", "4c", 0.3273, 0.25, 0.5571], ["O", "4c", 0.4778, 0.25, 0.0203], ["O", "8d", 0.0081, 0.5143, 0.8003], ["O", "8d", 0.1985, 0.0131, 0.3691]], "relaxed_in": "r²SCAN", "starting_structure": "a measured one from the Crystallography Open Database"}, "values": {"r²SCAN_gap_without_the_coupling_eV": 3.5, "r²SCAN_gap_with_the_coupling_eV": 3.49, "valence_top_at": "Γ", "conduction_bottom_at": "Γ", "valence_spin_splitting_meV": 0, "valence_spin_splitting_coefficient_α_eV_Å": 0, "conduction_spin_splitting_meV": 0, "conduction_spin_splitting_coefficient_α_eV_Å": 0}, "ground_state": {"method": "r²SCAN", "program": "dft", "energy_above_hull_meV_per_atom": 0, "magnetic_order": "none"}, "notes_on_the_results": {"notes": ["Without the coupling, neither edge is a threefold level that lies clear of the other bands, so no split-off energy is given."]}, "run_times": {"this_property": ["r²SCAN+SOC single point with band energies (40 atoms, 12 k-points, with a search for the band edges over many further k-points): 53 s on 16 vCPUs (AMD EPYC)."]}}